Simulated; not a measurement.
{"formula": "UPu2Cl8", "space_group": "C2/m", "property": "a calculation that gave no result", "of": {"calculation": "the spins' linear response", "settings": {"transition": "Curie", "functional": "r2SCAN"}}, "method": {"name": "the spins' linear response, for the crystal as relaxed in r²SCAN+rVV10", "program": "dft"}, "notes": ["The remaining notes are on the crystal's structure and ground state.", "The ground state's moments on uranium and plutonium are the spins alone, without the orbital moments that spin–orbit coupling brings. The real moments on uranium and plutonium, and their order, may be quite different, and in many such metals they vanish.", "Without a U, r²SCAN+rVV10 can turn an insulating oxide or halide with moments into a metal.", "r²SCAN+rVV10 can give a metal moments that are too large, or that the real one lacks, and can choose the wrong order."], "caution": "The crystal's structure or ground state is in some doubt; see the notes after the results.", "structure": {"cell": {"a": 17.663, "b": 4.682, "c": 6.726, "beta": 72.13}, "sites": [["U", "2a", 0, 0, 0], ["Pu", "4i", 0.3166, 0, 0.6906], ["Cl", "4i", 0.0937, 0, 0.5658], ["Cl", "4i", 0.1656, 0, 0.0374], ["Cl", "4i", 0.2868, 0, 0.31], ["Cl", "4i", 0.5326, 0, 0.2049]], "relaxed_in": "r²SCAN+rVV10", "starting_structure": "a calculated one from the Alexandria database"}, "ground_state": {"method": "r²SCAN+rVV10", "program": "dft", "energy_above_hull_meV_per_atom": 52, "magnetic_order": "ferrimagnetic", "kind_of_order_is_decided_in_this_method": false}, "notes_on_the_results": {"notes": ["The calculation in r²SCAN gave no ordering temperature. In this calculation the order doesn't hold, since some of its spins turn over or die, so there are no values.", "The remaining notes are on the crystal's structure and ground state.", "The crystal's relaxation moved far from the starting structure.", "The crystal's strongest bonds, judged by their lengths, formed layers before its relaxation, and now form a three-dimensional network.", "A partly filled 5f shell has several states in r²SCAN, and a calculation can end in one that is up to 0.1 eV per atom above the lowest, with another gap and another ranking of the magnetic orders. In our tests, r²SCAN's volumes for metals with moments on uranium, plutonium or americium ran from 6% too small to 15% too large. In our tests against measurement, r²SCAN bound uranium's fluorides and chlorides too strongly, by 0.06 to 0.24 eV per atom, and most at its highest valences.", "The magnetic order is undecided, since the lowest states are too close to rank with confidence.", "The ground state's Fermi level lies less than 0.1 eV above a gap of about 0.4 eV, with 1 electron between them for every 11 atoms. Spin–orbit coupling, which is left out, splits the 5f bands of uranium and plutonium, and DFT can miss strong correlation in them, so the real states at the Fermi level may be quite different."]}, "run_times": {"this_calculation": ["r²SCAN single point (11 atoms, 72 k-points, spin-polarised, light settings): 74 s on 4 vCPUs (AMD EPYC)."]}}